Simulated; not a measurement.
{"formula": "Mo2N", "space_group": "I4_1/amd", "property": "dilute substitutional solute", "of": {"solute": "In"}, "method": {"name": "r²SCAN supercell, relaxed in a fixed cell and corrected for its strain", "program": "dft", "known_error": "In pure non-magnetic metals, plain r²SCAN missed 22 measured heats of solution by 0.13 eV on average and up to 0.5, 32 changes of volume by 0.6 Å³ and up to 3.8, with transition metals' the worst, and 18 bindings with a vacancy by 0.07 eV and up to 0.2, and all three heats at saturation were 0.3 to 0.7 eV too high; no compound was checked."}, "notes": ["One atom of In took the place of one of Mo or N in a supercell of 72 atoms that repeats every 9.9 Å, and the atoms were relaxed in the fixed cell. Each of two unlike sites was calculated.", "No site between the atoms was calculated. Each relaxation kept its starting symmetry, so a lower form with less would have been missed. Zero-point motion and the entropy of vibrations are left out.", "The remaining notes are on the crystal's structure and ground state.", "A real form can lie above another if it is made at high pressure or temperature. DFT can also misrank two forms, as r²SCAN puts rutile above anatase, and hcp Co above bcc."], "caution": "The crystal's structure or ground state is in some doubt; see the notes after the results.", "values": {"replaces": "Mo", "heat_of_solution_from_its_element_eV": 1.64, "chemical_potential_of_the_replaced_atom_for_that_heat_from_its_element_eV": 0.0, "heat_of_solution_at_saturation_eV": 1.71, "change_of_volume_Å3_per_solute_atom": 5.3}, "structure": {"origin_choice": 2, "cell": {"a": 4.256, "c": 7.922}, "sites": [["Mo", "8e", 0, 0.25, 0.1386], ["N", "4a", 0, 0.75, 0.125]], "relaxed_in": "r²SCAN", "starting_structure": "a measured one from the Crystallography Open Database"}, "ground_state": {"method": "r²SCAN", "program": "dft", "energy_above_hull_meV_per_atom": 44, "magnetic_order": "none"}, "notes_on_the_results": {"notes": ["Its heat of solution on Mo is 1.64 eV, counted from tetragonal In (space group I4/mmm). That is for the growth of the host that favours the solute most, with a chemical potential, counted from the element at 0 K, of 0.00 eV for Mo, in equilibrium with solid Mo₅N₆ (structure by analogy). It would be 7.48 eV on N, in the growth that favours each. At saturation the heat on Mo is 1.71 eV, with chemical potentials, counted from the elements at 0 K, of −0.07 eV for In and 0.00 eV for Mo, in equilibrium with solid Mo₅N₆ (structure by analogy) and solid MoIn₄ from Alexandria. The higher that is, the less dissolves. The host lies 44 meV per atom above its competing phases, which set the chemical potentials. Its own atoms' are on average that much higher, and one element's may be several times that, which would shift the heats.", "Relaxing moves the nearest atoms: 3 N by 0.01 to 0.14 Å outwards. By the cell's stress and the host's bulk modulus, each atom of In would swell the crystal by 5.3 Å³, or 44% of a mean atom's volume. For the fixed cell's strain, 0.02 eV has been taken off its energy there. No moment was put on the solute.", "The remaining notes are on the crystal's structure and ground state.", "Another structure of this formula, one built by analogy with a form of Tc₂N, in space group P6_3/mmc, lies 25 meV per atom below the crystal."]}, "run_times": {"this_property": ["Choice of a supercell: 2 s on 16 vCPUs (Intel Xeon).", "r²SCAN single point, 9 runs: from 18 s (6 atoms, 2,160 k-points) to 5.5 min (72 atoms, 180 k-points) on 16 vCPUs (AMD EPYC), summing to 25 min.", "r²SCAN relaxation in a fixed cell, 4 runs (72 atoms, 3×3×3 k-mesh): from 2.5 min (8 steps) to 5.5 min (14 steps) on 16 vCPUs (AMD EPYC), summing to 15 min.", "Together these used 11 vCPU-hours.", "Its runs, timed or not, include those on the perfect crystal, but not any shared ones behind its elements' energies and its competing phases."]}}